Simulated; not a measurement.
{"formula": "Mg2Mo3O8", "space_group": "P6_3mc", "property": "point defect", "of": {"defect": "Mg on Mo's site"}, "method": {"name": "HSE06 supercell at one k-point, with the atoms held where r²SCAN left them after a search in PBEsol, and corrected for its size", "program": "VASP 6.6.1, with our DFT code for the band gap and the permittivities, and pydefect 0.10.1 for the correction"}, "notes": ["Charges from +2 to −2 were calculated, in a supercell of 78 atoms whose images lie 10.0 Å apart. There, at one mean-value k-point, away from Γ, VASP relaxed 13 defect structures with PBEsol, and then, with r²SCAN, the best at each charge that the defect held. A relaxation stops, often at its first step in the second functional, once it is predicted to gain under 4 meV more in the first or 8 meV in the second, and that gain is counted. One that runs out of steps may have up to 50 meV left. The size correction (after Kumagai and Oba) uses a static permittivity of 7 to 21 by axis.", "This Mg has no valence electron left to give once the defect's charge is −2, so at 0 the further holes are on the host's atoms. Only the nearest neighbours are listed, so longer bonds may be left out.", "The remaining notes are on the crystal's structure and ground state.", "A real form can lie above another if it is made at high pressure or temperature. DFT can also misrank two forms, as r²SCAN puts rutile above anatase, and hcp Co above bcc."], "caution": "Some of these results are doubtful; see the notes after them.", "structure": {"cell": {"a": 5.752, "c": 10.338}, "sites": [["Mg", "2b", "1/3", "2/3", 0], ["Mg", "2b", "1/3", "2/3", 0.3947], ["Mo", "6c", 0.1826, 0.8174, 0.6799], ["O", "2a", 0, 0, 0.0836], ["O", "2b", "1/3", "2/3", 0.8172], ["O", "6c", 0.1688, 0.8312, 0.2729], ["O", "6c", 0.4836, 0.5164, 0.5492]], "relaxed_in": "r²SCAN", "starting_structure": "a calculated one from the Materials Project"}, "values": {"host_band_gap_eV": 1.9, "stable_charges": null, "transition_levels": [{"charges": "0/-1", "above_valence_band_eV": null, "below_conduction_band_eV": null}]}, "ground_state": {"method": "r²SCAN", "program": "our DFT code", "energy_above_hull_meV_per_atom": 59, "magnetic_order": "none"}, "notes_on_the_results": {"notes": ["VASP then ran HSE06 on two of the defect's structures and on the perfect cell, with the atoms held. Those are the states that were stable in r²SCAN or might become so, and the hybrid hasn't tested any other charge. The valence-band top is the perfect cell's highest level, moved by r²SCAN's step from its k-point to the true top, and the gap of 1.9 eV is HSE06's by our DFT code.", "The study in r²SCAN has these doubts. At a charge of −1, but for the move of the conduction-band bottom to HSE06's, electrons are bound hardly more deeply than in the perfect crystal, if at all, and may lie on the host. So that charge isn't counted. Whether a charge more negative than 0 is stable isn't known, since that turns on an energy that this method can't give. The hybrid ran only on its structures, so a level beside a charge of −1 isn't settled here either.", "As the Fermi level rises through the gap, the defect's charge seems to go from 0 to −1. (0/−1) isn't settled, and came out 1.39 eV above the valence-band top and 0.51 eV below the conduction-band bottom. No positive state was found to be stable in the gap.", "Counting from the valence-band top, the study from r²SCAN's energies, in the same gap, has (0/−1) at 1.37 eV. Not all of that study's levels are settled.", "At a charge of −1, with one unpaired electron and 82% of the atoms' spin on two Mo, it has 6 O at 1.97 to 2.13 Å, where Mo had 6 O at 2.00 to 2.07 Å, and lies 0.3 Å off the site. At a charge of 0, it has 6 O at 1.97 to 2.15 Å, where Mo had 6 O at 2.00 to 2.07 Å, and lies 0.3 Å off the site.", "The remaining notes are on the crystal's structure and ground state.", "The crystal lies 59 meV per atom above another structure of this formula, one from our own calculations in space group P6_3mc too but with its atoms arranged differently.", "At its size, the gap in r²SCAN is typically 20 to 40% too narrow, by our tests, and can be under half the real one."], "on_the_method": {"known_error": "This sort of defect wasn't checked systematically, but donors' levels deeper than 0.1 eV were 0.3 eV from measured ones on average, and anion vacancies' 0.5 eV."}}, "run_times": {"this_property": ["Our DFT code, r²SCAN single point (26 atoms, 48 k-points): 7 s on 4 vCPUs (AMD EPYC).", "Our DFT code, HSE06 single point with band energies (26 atoms, 75 k-points, bands at 2 k-points): 2.0 min on 16 vCPUs (AMD EPYC).", "Our DFT code, r²SCAN single point with band energies (26 atoms, 75 k-points, bands at 4 k-points): 11 s on 4 vCPUs (AMD EPYC).", "Our DFT code, r²SCAN DFPT Γ-point phonons, permittivity and Born charges with their ground state (26 atoms, 108 k-points, further k-points of its own for the field's response): 1.9 min on 16 vCPUs (AMD EPYC).", "pydefect, finite-size charge corrections, 13 runs: 2 to 6 s each on 4 vCPUs (AMD EPYC), summing to 36 s.", "Its runs, timed or not, include those on the perfect crystal, and the semilocal search for the defect's structures."]}}